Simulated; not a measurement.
{"material": "amorphous SiO₂/largely crystalline HfO₂ with an oxide layer of 50% Cs and 50% Te", "family": "dipole layers between amorphous silica and largely crystalline hafnia", "design": {"dopant": "Te", "codopant": "Cs", "share": 50}, "added_cations_1e14_per_cm2": {"Cs": 3.63, "Te": 3.63}, "method": "Learned potentials made this structure. NEP89 quenched the two films, and PET-MAD relaxed them, and then, with every mass set to 25 u, melted the middle of the stack at 5000 K, held it at 3200 K for 4.5 ps, cooled it to 1400 K in 9 ps and then to 100 K, and relaxed it. r²SCAN at 500 eV (PAW, Γ point, dipole correction) then relaxed it for up to 12 steps, towards 0.12 eV/Å. Atoms tagged 0 stayed where the potentials put them, and those tagged 2 moved as one body. The undoped stacks' and crystalline oxides' values were calculated beforehand in the DFT code, with the same PAW files. A threshold shift is the vacuum step of a blank, which is the same stack with a layer of HfO₂, less this stack's.", "check_against_measurements": "This method missed its check: for six elements, differences between mean shifts were 0.32 V off, where 0.25 was allowed and predicting no change gives 0.44. That supports a large change's direction, and not its size. The other quantities are unchecked. No measured shift was compared for Cs. No measured shift was compared for Te.", "limits": "There is no silicon channel, gate metal or fixed charge, and the layer was put at the interface by hand. The potentials have no explicit long-range electrostatics. PET-MAD's energies favour large dipoles more than r²SCAN's do, so it probably exaggerates differences between layers. The slab's free faces can set its gap. The melt's height is fixed by an assumed volume for each oxide, which the added thickness mostly repeats.", "note": "This is one small glass. Its step scatters from glass to glass by 0.6 to 1.2 V, depending on the layer, so only the mean of many is a prediction. A state's shares are as the DFT code divides it among the atoms, and another division would give other shares.", "zero_of_the_shifts": "The blank only adds HfO₂ to HfO₂, which should shift nothing, yet its vacuum step lies 0.26 ± 0.05 V from that of the stack with no layer, for an unknown cause. So the zero of these shifts is unsure by about that much, and those from the blank were mostly more negative than the measured ones.", "threshold_shift_of_all_cells_V": {"mean": -1.445, "standard_error": 0.093, "cells": 127, "mean_from_the_stack_with_no_layer": -1.183}, "r2SCAN": {"vacuum_step_hafnia_less_silica_eV": -0.077, "slab_gap_eV": 2.934, "highest_filled_state_shares": {"O": 0.94, "Si": 0.04, "Hf": 0.0, "Cs": 0.01, "Te": 0.0}, "lowest_empty_state_shares": {"O": 0.45, "Si": 0.02, "Hf": 0.0, "Cs": 0.01, "Te": 0.51}, "threshold_shift_V": -1.819, "largest_force_left_eV_per_angstrom": 0.208, "dopants": {"Cs": {"effective_coordination_number": 7.45, "oxygen_bond_angstrom": 3.196, "share_of_its_oxygens_on_Si": 0.63, "share_of_its_oxygens_on_Hf": 0.3}, "Te": {"effective_coordination_number": 3.08, "oxygen_bond_angstrom": 1.904, "share_of_its_oxygens_on_Si": 0.25, "share_of_its_oxygens_on_Hf": 0.58}}, "Si_O_Si_bridges": 45, "oxygens_on_one_Si": 6, "O_O_bonds": 0}, "structure_from_the_learned_potentials": {"cell_angstrom": [10.5, 10.5, 30.0], "elements": "O O O O Si Si O Si Si Si Si O O Si O O O O Si O O O Si O O O Si Si O Si Si Si Si O O O O Si O O O Si O Si O O O O Si O O O O O O Si Si O Si O O O O O Si O O O O Si O O Hf O O O O O O O O O O O O O O Hf O Hf O Hf O O Hf O O O O O Hf Hf O Hf O O O O O Hf O Hf Hf Hf O Hf O Hf O Hf O O O O O O Hf Hf Hf O Hf O O O Hf Hf Hf O O O O Hf Hf O O O Cs O O Cs O Cs O Te Cs Te O O Te O O Te", "tags": "111001101011111101001001001001000101011101111011100000110100111010100101112111121122211222112212121121212222222112221212121211122212112121121112111111111111111111", "positions_angstrom": [[1.888, 3.156, 10.375], [1.057, 4.583, 13.047], [9.36, 4.836, 11.723], [1.158, 9.436, 7.168], [10.282, 9.322, 7.975], [7.646, 4.901, 14.118], [3.55, 10.147, 15.296], [3.871, 9.848, 6.483], [0.208, 5.609, 12.119], [7.702, 5.45, 6.434], [3.96, 0.193, 9.396], [6.808, 8.505, 11.792], [1.169, 5.726, 10.82], [1.122, 8.236, 13.108], [6.435, 6.123, 10.905], [0.037, 7.037, 12.853], [6.388, 6.367, 6.235], [0.345, 1.078, 10.661], [8.786, 3.986, 8.827], [4.925, 8.612, 6.313], [10.298, 4.346, 9.145], [4.45, 1.598, 8.804], [5.206, 7.167, 6.996], [8.995, 10.147, 11.854], [5.641, 7.363, 8.561], [8.546, 9.056, 5.395], [6.62, 6.974, 12.31], [4.771, 2.083, 7.291], [7.656, 3.997, 5.7], [1.272, 4.513, 9.735], [1.164, 9.407, 5.557], [3.706, 4.853, 7.891], [9.131, 0.048, 5.798], [4.728, 5.021, 9.189], [3.899, 6.18, 6.955], [7.912, 3.527, 10.118], [9.299, 10.493, 7.427], [8.272, 3.619, 11.688], [6.599, 0.572, 12.273], [4.079, 7.216, 10.713], [9.624, 7.906, 7.514], [10.359, 10.077, 11.0], [2.58, 7.524, 12.937], [8.199, 0.742, 12.793], [5.273, 10.039, 10.12], [0.422, 7.996, 5.149], [2.875, 0.647, 10.531], [7.126, 4.007, 12.771], [5.247, 6.44, 9.827], [3.931, 3.467, 7.059], [6.352, 2.299, 7.159], [4.395, 0.877, 6.248], [0.125, 0.099, 5.091], [2.744, 9.601, 5.298], [8.323, 0.678, 14.363], [1.754, 1.706, 11.143], [9.46, 7.758, 5.879], [0.956, 9.341, 11.955], [7.792, 2.586, 6.505], [8.871, 6.288, 5.658], [9.224, 4.438, 14.472], [8.807, 2.189, 12.221], [4.443, 9.342, 12.407], [8.246, 1.367, 5.516], [5.819, 9.8, 11.634], [8.867, 2.793, 7.716], [1.803, 1.973, 12.736], [2.251, 5.004, 8.59], [7.91, 5.144, 8.04], [3.998, 7.786, 12.253], [3.472, 9.816, 8.071], [10.318, 9.297, 9.586], [1.896, 2.34, 19.625], [3.221, 7.677, 19.237], [1.461, 9.44, 24.906], [8.465, 7.603, 19.269], [1.938, 5.623, 17.401], [8.504, 4.303, 19.304], [3.338, 4.149, 19.065], [6.703, 5.942, 24.909], [3.162, 9.388, 21.22], [0.842, 4.15, 19.4], [1.775, 7.689, 23.089], [9.518, 9.445, 24.856], [9.515, 5.949, 24.864], [8.73, 0.378, 19.084], [2.001, 2.47, 17.526], [5.556, 0.692, 24.477], [4.306, 4.199, 22.896], [8.148, 5.945, 23.387], [8.393, 9.454, 21.193], [4.534, 7.685, 20.748], [4.305, 0.692, 22.891], [7.031, 4.194, 23.093], [7.181, 5.941, 19.704], [7.03, 0.693, 23.093], [3.146, 5.883, 21.169], [4.261, 5.952, 24.854], [8.399, 5.961, 21.298], [0.421, 2.376, 21.104], [5.559, 4.193, 24.481], [4.652, 0.681, 20.764], [7.029, 7.694, 23.095], [4.566, 4.201, 20.741], [1.778, 0.692, 23.089], [9.558, 0.693, 22.903], [9.517, 2.443, 24.858], [6.704, 9.444, 24.909], [1.776, 4.196, 23.083], [2.893, 9.441, 23.373], [4.262, 9.444, 24.846], [9.878, 0.635, 20.797], [1.936, 9.423, 19.481], [0.313, 0.691, 24.484], [9.557, 4.196, 22.904], [5.555, 7.693, 24.482], [5.68, 2.508, 20.967], [0.314, 4.192, 24.485], [6.015, 4.264, 19.176], [0.311, 7.69, 24.487], [0.473, 9.41, 21.007], [1.46, 5.938, 24.907], [0.707, 7.664, 19.214], [1.46, 2.445, 24.9], [5.686, 5.933, 21.076], [6.181, 0.709, 19.334], [7.147, 2.577, 19.48], [2.896, 5.943, 23.376], [8.146, 9.444, 23.385], [4.263, 2.444, 24.845], [9.87, 4.171, 20.794], [6.704, 2.443, 24.905], [5.983, 7.613, 19.166], [5.133, 6.908, 13.049], [8.148, 2.443, 23.384], [9.83, 7.691, 20.775], [2.895, 2.445, 23.371], [7.379, 9.643, 17.276], [8.396, 2.356, 21.104], [9.558, 7.69, 22.903], [0.408, 5.962, 21.041], [1.855, 5.995, 19.537], [7.14, 9.34, 19.51], [4.305, 7.692, 22.893], [7.698, 6.426, 13.359], [6.616, 4.853, 15.28], [4.093, 4.029, 12.477], [1.701, 3.796, 15.294], [3.18, 2.515, 21.222], [4.828, 7.518, 16.344], [7.654, 2.098, 17.411], [5.641, 1.786, 15.287], [3.282, 0.646, 19.331], [0.363, 3.182, 14.125], [9.814, 6.892, 16.532], [2.872, 4.042, 17.008], [5.683, 9.382, 20.965], [0.988, 8.806, 14.618], [1.797, 10.303, 15.731], [0.771, 0.68, 19.268], [1.736, 9.332, 17.315], [8.635, 0.528, 17.125]]}, "structure_after_r2SCAN": {"cell_angstrom": [10.5, 10.5, 30.0], "elements": "O O O O Si Si O Si Si Si Si O O Si O O O O Si O O O Si O O O Si Si O Si Si Si Si O O O O Si O O O Si O Si O O O O Si O O O O O O Si Si O Si O O O O O Si O O O O Si O O Hf O O O O O O O O O O O O O O Hf O Hf O Hf O O Hf O O O O O Hf Hf O Hf O O O O O Hf O Hf Hf Hf O Hf O Hf O Hf O O O O O O Hf Hf Hf O Hf O O O Hf Hf Hf O O O O Hf Hf O O O Cs O O Cs O Cs O Te Cs Te O O Te O O Te", "tags": "111001101011111101001001001001000101011101111011100000110100111010100101112111121122211222112212121121212222222112221212121211122212112121121112111111111111111111", "positions_angstrom": [[1.833, 3.002, 10.169], [1.131, 4.529, 13.343], [9.554, 4.498, 11.771], [1.158, 9.436, 7.168], [10.282, 9.322, 7.975], [7.61, 4.694, 14.078], [3.416, 9.823, 15.35], [3.871, 9.848, 6.483], [0.3, 5.394, 12.233], [7.702, 5.45, 6.434], [3.986, 0.171, 9.381], [6.788, 8.386, 11.774], [1.302, 5.48, 10.956], [1.093, 8.074, 13.098], [6.444, 6.042, 10.867], [0.03, 6.873, 12.785], [6.388, 6.367, 6.235], [0.314, 0.94, 10.64], [8.786, 3.986, 8.827], [4.925, 8.612, 6.313], [10.287, 4.435, 9.106], [4.45, 1.598, 8.804], [5.206, 7.167, 6.996], [8.96, 9.951, 11.765], [5.641, 7.363, 8.561], [8.546, 9.056, 5.395], [6.622, 6.849, 12.299], [4.771, 2.083, 7.291], [7.656, 3.997, 5.7], [1.27, 4.45, 9.706], [1.164, 9.407, 5.557], [3.706, 4.853, 7.891], [9.131, 0.048, 5.798], [4.754, 4.99, 9.152], [3.899, 6.18, 6.955], [7.973, 3.456, 10.116], [9.299, 10.493, 7.427], [8.331, 3.421, 11.695], [6.58, 0.446, 12.218], [4.076, 7.135, 10.692], [9.624, 7.906, 7.514], [10.361, 9.929, 10.998], [2.574, 7.405, 12.918], [8.178, 0.513, 12.749], [5.276, 9.977, 10.085], [0.422, 7.996, 5.149], [2.882, 0.575, 10.512], [7.132, 3.851, 12.674], [5.261, 6.4, 9.811], [3.931, 3.467, 7.059], [6.352, 2.299, 7.159], [4.395, 0.877, 6.248], [0.125, 0.099, 5.091], [2.744, 9.601, 5.298], [8.289, 0.323, 14.3], [1.72, 1.616, 11.004], [9.46, 7.758, 5.879], [0.951, 9.223, 11.971], [7.792, 2.586, 6.505], [8.871, 6.288, 5.658], [9.129, 4.216, 14.447], [8.783, 1.958, 12.197], [4.423, 9.245, 12.367], [8.246, 1.367, 5.516], [5.805, 9.675, 11.595], [8.867, 2.793, 7.716], [1.756, 1.972, 12.594], [2.251, 5.004, 8.59], [7.91, 5.144, 8.04], [3.989, 7.683, 12.241], [3.472, 9.816, 8.071], [10.366, 9.191, 9.567], [1.724, 1.365, 19.503], [3.052, 6.696, 19.14], [1.293, 8.439, 24.788], [8.299, 6.621, 19.141], [1.839, 4.677, 17.292], [8.321, 3.275, 19.201], [3.165, 3.228, 19.017], [6.535, 4.941, 24.791], [3.011, 8.412, 21.098], [0.662, 3.17, 19.276], [1.607, 6.689, 22.972], [9.35, 8.444, 24.739], [9.347, 4.948, 24.746], [8.497, -0.402, 18.986], [1.961, 1.609, 17.391], [5.388, -0.309, 24.36], [4.138, 3.198, 22.778], [7.98, 4.944, 23.269], [8.234, 8.477, 21.042], [4.377, 6.687, 20.64], [4.137, -0.309, 22.774], [6.863, 3.193, 22.976], [7.015, 4.94, 19.566], [6.862, -0.308, 22.975], [2.988, 4.901, 21.066], [4.093, 4.951, 24.737], [8.236, 4.966, 21.159], [0.268, 1.392, 20.983], [5.392, 3.193, 24.363], [4.468, -0.318, 20.656], [6.862, 6.693, 22.978], [4.427, 3.213, 20.663], [1.611, -0.309, 22.971], [9.39, -0.307, 22.785], [9.349, 1.442, 24.74], [6.536, 8.443, 24.791], [1.608, 3.195, 22.966], [2.725, 8.44, 23.255], [4.094, 8.444, 24.728], [9.715, -0.33, 20.685], [1.782, 8.444, 19.385], [0.145, -0.309, 24.366], [9.389, 3.195, 22.786], [5.387, 6.692, 24.364], [5.524, 1.503, 20.882], [0.146, 3.192, 24.367], [5.83, 3.25, 19.068], [0.143, 6.69, 24.37], [0.305, 8.445, 20.883], [1.292, 4.938, 24.79], [0.541, 6.701, 19.092], [1.292, 1.445, 24.783], [5.542, 4.945, 20.955], [5.968, -0.3, 19.224], [6.972, 1.558, 19.412], [2.728, 4.943, 23.258], [7.978, 8.443, 23.268], [4.095, 1.444, 24.728], [9.694, 3.188, 20.677], [6.536, 1.442, 24.787], [5.812, 6.635, 19.05], [5.13, 6.807, 13.022], [7.98, 1.442, 23.266], [9.658, 6.714, 20.651], [2.727, 1.444, 23.253], [7.284, 8.708, 17.173], [8.236, 1.371, 21.029], [9.39, 6.69, 22.785], [0.242, 4.986, 20.919], [1.686, 5.02, 19.446], [6.96, 8.352, 19.402], [4.137, 6.691, 22.776], [7.688, 6.247, 13.318], [6.454, 4.631, 15.127], [4.16, 3.952, 12.568], [2.009, 2.942, 15.109], [3.013, 1.525, 21.092], [4.636, 6.972, 16.262], [7.345, 1.175, 17.279], [5.563, 1.401, 15.057], [3.1, -0.321, 19.216], [0.525, 2.85, 14.007], [9.817, 6.403, 16.398], [2.912, 3.18, 17.009], [5.526, 8.383, 20.863], [0.888, 8.564, 14.606], [1.71, 9.824, 15.952], [0.583, -0.289, 19.102], [1.774, 8.461, 17.224], [8.421, -0.316, 17.038]]}, "run_times": ["melt and quench of 2 cells with the learned potential PET-MAD, 64 runs (162 atoms): 2,031 to 5,428 s each on 4 vCPUs (AMD EPYC, Intel Xeon).", "r²SCAN relaxation, 127 runs (162 atoms): 138 to 1,164 s each on 16 vCPUs (AMD EPYC, Intel Xeon).", "HSE06 single point, 4 runs (162 atoms): 661 to 1,314 s each on 16 vCPUs (AMD EPYC, Intel Xeon)."]}